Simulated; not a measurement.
{"formula": "Y6ZnBi2", "space_group": "P-62m", "property": "relaxed structure and formation energy", "method": {"name": "r²SCAN+rVV10", "program": "our DFT code", "known_error": "On compounds with a large volume per atom in our tests, it missed measured formation enthalpies by 0.06 eV per atom and volumes by 1.7% on average. Its competing phases and elements may have used any of our builds. Put on one zero, their energies agreed within 0.13 meV per atom in nine of ten, but about one magnetic run in fifty ended in another state."}, "notes": ["A learned potential took the relaxation's first steps, and DFT finished it. No distortion of lower symmetry was looked for, except any that an order of spins or orbitals brings, so the crystal may be unstable against one.", "The values with spin–orbit coupling rest on a further run, with no atom moved and the spins started along c. All the others leave it out. In our tests on six compounds, our DFT code and VASP differed by 0.01 eV per atom on average in the coupling's effect on the formation energy.", "The hull is built from a list of measured and predicted phases of these elements, in the same method. Most of those were relaxed by a learned potential and then loosely by DFT, which in a few left the potential's cell as it was.", "In our tests the cohesive energies of 22 transition metals missed by 0.4 eV per atom on average, and a compound carries its elements' errors in proportion.", "Without spin–orbit coupling, which lowers free atoms of Tl, Pb, Bi and Po, the cohesive energy is too high.", "The states at the Fermi level are averaged over about 0.1 eV.", "A label such as Y1 counts that element's sites, in the structure's order.", "The formation energy is relative to hcp Y (ferromagnetic in r²SCAN+rVV10, unlike the real metal; the moments lower that metal by about 40 meV per Y atom), hcp Zn and rhombohedral Bi.", "Our list of phases has no other structure of this formula, so none was compared.", "r²SCAN+rVV10 can give a metal moments that are too large, or that the real one lacks, and can choose the wrong order."], "values": {"formation_energy_eV_per_atom": -0.639, "energy_above_hull_meV_per_atom": 0, "cohesive_energy_eV_per_atom": 4.29, "band_gap_eV": 0.0, "states_at_fermi_level_per_eV_per_atom": 0.38, "unenhanced_sommerfeld_coefficient_mJ_per_K2_per_mol_of_atoms": 0.9, "density_g_per_cm3": 6.57, "volume_Å3_per_atom": 28.58, "magnetic_order": "ferromagnetic", "kind_of_order_is_decided_in_this_method": true, "net_moment_μB_per_formula_unit": 6.1, "formation_energy_with_spin_orbit_eV_per_atom": -0.622, "band_gap_with_spin_orbit_eV": 0.0, "states_at_fermi_level_with_spin_orbit_per_eV_per_atom": 0.4, "dimensions_of_bonding": 3, "is_polar": false, "nearest_neighbours_Å": {"Y–Zn": 2.93, "Y–Bi": 3.22}, "neighbours": {"Y1": "4 Bi at 3.31 Å, 1 Zn at 3.38 Å and 6 Y (2 at 3.64 and 4 at 3.65 Å)", "Y2": "2 Zn at 2.93 Å, 2 Bi at 3.22 Å and 8 Y (2 at 3.44, 2 at 3.64 and 4 at 3.65 Å)", "Zn": "9 Y (6 at 2.93 and 3 at 3.38 Å)", "Bi": "9 Y (3 at 3.22 and 6 at 3.31 Å)"}, "lowest_mixture_of_other_formulas": [{"formula": "Y5ZnBi2", "space_group": "Pnma", "share_of_atoms": 0.889, "formation_energy_eV_per_atom": -0.704, "structure_is_by_analogy": true}, {"formula": "Y", "share_of_atoms": 0.111}], "energy_above_that_mixture_meV_per_atom": -13}, "structure": {"cell": {"a": 8.295, "c": 4.316}, "sites": [["Y", "3f", 0.4071, 0, 0], ["Y", "3g", 0.7604, 0, 0.5], ["Zn", "1a", 0, 0, 0], ["Bi", "2d", "1/3", "2/3", 0.5]], "relaxed_in": "r²SCAN+rVV10", "before_relaxation": {"source": "a calculated one from the Alexandria database", "space_group": "P-62m", "cell": {"a": 8.464, "c": 4.216}, "sites": [["Y", "3f", 0.4009, 0, 0], ["Y", "3g", 0.7553, 0, 0.5], ["Zn", "1a", 0, 0, 0], ["Bi", "2d", "1/3", "2/3", 0.5]]}}, "run_times": {"relaxation_and_ground_state": ["The learned potential PET-MAD, first guess at the structure, which DFT may not use (9 atoms): 11 s on 4 vCPUs (AMD EPYC).", "Our DFT code, r²SCAN+rVV10 single point, 4 runs (9 atoms): from 13 s (200 k-points, light settings) to 37 s (288 k-points, spin-polarised, light settings) on 4 vCPUs (AMD EPYC), summing to 92 s.", "Our DFT code, r²SCAN+rVV10 single point, 13 runs (spin-polarised): from 11 s (9 atoms, 360 k-points, light settings) to 73 s (18 atoms, 180 k-points, light settings) on 16 vCPUs (AMD EPYC), summing to 6.6 min.", "Our DFT code, r²SCAN+rVV10 relaxation, 3 runs (spin-polarised): from 21 s (9 atoms, 225 k-points, 5 steps) to 44 s (18 atoms, 84 k-points, 6 steps) on 16 vCPUs (AMD EPYC), summing to 93 s.", "Our DFT code, r²SCAN+rVV10 single point (9 atoms, 200 k-points, spin-polarised, light settings): 3.1 min on 4 vCPUs (AMD EPYC).", "Our DFT code, r²SCAN+rVV10 single point with band energies (9 atoms, 432 k-points, bands at 98 k-points, spin-polarised): 35 s on 16 vCPUs (AMD EPYC).", "Our DFT code, r²SCAN+rVV10 single point with density of states (9 atoms, 112 k-points, 896-point k-mesh for the density of states, spin-polarised): 15 s on 16 vCPUs (AMD EPYC).", "Our DFT code, r²SCAN+rVV10+SOC single point with density of states (9 atoms, 112 k-points, 896-point k-mesh for the density of states): 50 s on 16 vCPUs (AMD EPYC).", "Together these used 2.9 vCPU-hours."]}}